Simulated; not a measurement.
{"formula": "W3MoSe4S4", "space_group": "P3m1", "property": "Bader charges", "method": {"name": "r²SCAN+rVV10, with Bader's analysis of the density", "program": "our DFT code", "known_error": "In our tests on over 100 crystals, our DFT code's and VASP's mean charges of an element differed by 0.01 e in the median, and by about 0.3 e at most, in perchlorates, where our DFT code's match a calculation with all the electrons."}, "notes": ["Sites are numbered by element in the order of the structure's list, and are given only where an element's atoms differ by 0.05 e or more.", "A Bader charge is not an oxidation state: in a salt it's usually smaller, and in an alloy it also counts how the atoms share the space.", "Our own script averages the atoms' charges, and gives any maximum of the density on a bond between two like atoms of a non-metal or metalloid to those atoms.", "The values leave out spin–orbit coupling.", "The remaining notes are on the crystal's structure and ground state.", "With spin–orbit coupling a gap in r²SCAN+rVV10 is usually too narrow, so it needn't be nearer the real one than the gap without."], "caution": "The crystal's structure or ground state is in some doubt; see the notes after the results.", "structure": {"cell": {"a": 3.234, "c": 25.621}, "sites": [["W", "1a", 0, 0, 0], ["W", "1a", 0, 0, 0.4908], ["W", "1b", "1/3", "2/3", 0.741], ["Mo", "1b", "1/3", "2/3", 0.2495], ["Se", "1a", 0, 0, 0.6751], ["Se", "1a", 0, 0, 0.807], ["Se", "1b", "1/3", "2/3", 0.0659], ["Se", "1b", "1/3", "2/3", 0.934], ["S", "1a", 0, 0, 0.1895], ["S", "1a", 0, 0, 0.3094], ["S", "1b", "1/3", "2/3", 0.4306], ["S", "1b", "1/3", "2/3", 0.551]], "relaxed_in": "r²SCAN+rVV10", "starting_structure": "a calculated one from the Alexandria database"}, "values": {"mean_charges_e": {"W": 1.26, "Mo": 1.33, "Se": -0.57, "S": -0.71}, "charges_of_unlike_sites_e": {"W1": 1.15, "W2": 1.48, "W3": 1.15, "S1": -0.67, "S2": -0.67, "S3": -0.74, "S4": -0.75}, "mean_basin_volumes_Å3": {"W": 13.6, "Mo": 12.7, "Se": 23.1, "S": 21.5}}, "ground_state": {"method": "r²SCAN+rVV10", "program": "our DFT code", "energy_above_hull_meV_per_atom": 29, "magnetic_order": "none"}, "notes_on_the_results": {"notes": ["The remaining notes are on the crystal's structure and ground state.", "The crystal's relaxation moved far from the starting structure.", "Another structure of this formula, one from the Materials Project in space group P3m1 too but with its atoms arranged differently, lies 15 meV per atom below the crystal.", "At its size, the gap in r²SCAN+rVV10 is typically 20 to 40% too narrow, by our tests, and can be under half the real one."]}, "run_times": {"this_property": ["Our DFT code, r²SCAN+rVV10 single point with Bader charges (12 atoms, 225 k-points): 70 s on 4 vCPUs (AMD EPYC)."]}}